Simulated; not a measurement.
{"formula": "BaSnS2", "space_group": "P2_1/c", "property": "relaxed structure and ground state", "method": {"name": "PBEsol", "program": "VASP 6.6.1", "in_general": "The crystal is relaxed with density functional theory in VASP, a plane-wave PAW code, using PBEsol, a GGA functional, with spin. DFT starts from a learned potential's guess (PET-MAD or PET-OMat) where that lies near the starting structure, and from the starting structure too where the guess goes far. A few collinear magnetic orders are tried wherever a moment survives, and the relaxation keeps the starting symmetry unless such an order lowers it. All this is at 0 K, for perfectly ordered crystals, without zero-point energy, spin–orbit coupling, a Hubbard U or long-range dispersion forces. VASP gives the energies, forces and stresses, and our own optimiser moves the atoms and the cell, with the stress corrected for the finite cutoff."}, "structure": {"cell": {"a": 6.043, "b": 12.056, "c": 6.206, "beta": 96.8}, "sites": [["Ba", "4e", 0.0619, 0.1197, 0.2616], ["Sn", "4e", 0.4565, 0.6307, 0.6983], ["S", "4e", 0.1211, 0.1247, 0.7679], ["S", "4e", 0.4266, 0.6584, 0.1124]], "relaxed_in": "PBEsol", "starting_structure": "a measured one from the Crystallography Open Database", "before_relaxation": {"space_group": "P2_1/c", "cell": {"a": 6.085, "b": 12.14, "c": 6.236, "beta": 97.06}, "sites": [["Ba", "4e", 0.0567, 0.1204, 0.2589], ["Sn", "4e", 0.4588, 0.6307, 0.6982], ["S", "4e", 0.1249, 0.1239, 0.7668], ["S", "4e", 0.4301, 0.6619, 0.1084]]}}, "values": {"volume_Å3_per_atom": 28.06, "density_g_per_cm3": 4.74, "formation_energy_eV_per_atom": -1.337, "band_gap_eV": 1.62, "least_direct_gap_eV": 1.72, "magnetic_order": "none"}, "measured": ["Measured at an unlisted temperature: a = 6.085 Å, b = 12.140 Å, c = 6.236 Å and β = 97.06° (Iglesias and Steinfink, Acta Crystallographica B 29, 1480, 1973; COD 2106986). The relaxed volume is 1.8% smaller. In the measured cell, the relaxed fractional coordinates put every atom within 0.06 Å of its measured place."], "notes_on_the_results": {"notes": ["Relaxed BaSnS₂: space group P2_1/c, 16 atoms in the primitive cell, 28.06 Å³ per atom, 4.74 g/cm³", "Neighbours: Ba has 6 S at 3.10 to 3.18 Å. Sn has 3 S (1 at 2.54, 1 at 2.60 and 1 at 2.62 Å) [SnS₃ trigonal pyramid]. S1 has 1 Sn at 2.54 Å and 4 Ba at 3.10 to 3.14 Å. S2 has 2 Sn at 2.60 and 2.62 Å (108° apart) and 2 Ba at 3.13 and 3.18 Å. The shortest Ba–Sn distance is 3.90 Å.", "Formation energy: −1.337 eV per atom, from bcc Ba (space group Im-3m), white Sn (space group I4_1/amd; PBEsol puts this form 30 meV per atom lower than grey Sn) and orthorhombic S₈ (space group Fddd).", "Magnetism: no moments survive from a start with parallel spins.", "Band gap (PBEsol): 1.62 eV, indirect, from a point near k = (0.46, 0, −0.36) to the zone-boundary point k = (0.5, 0, 0). The least direct gap is 1.72 eV, at a point near k = (0.51, 0, −0.36). Here k is in the reciprocal axes of the conventional cell."]}, "run_times": {"this_calculation": ["VASP, PBEsol single point, 2 runs (16 atoms): 45 s (12 k-points, spin-polarised, light settings) and 66 s (48 k-points) on 32 vCPUs (AMD EPYC).", "The learned potential PET-OMat, finite-difference Hessian to precondition DFT's relaxation, 2 runs (16 atoms): 10 to 12 s each on 4 vCPUs (AMD EPYC).", "VASP, PBEsol relaxation, 2 runs (16 atoms): 1.8 min (12 k-points, 4 steps) and 3.9 min (48 k-points, 3 steps) on 32 vCPUs (AMD EPYC).", "VASP, PBEsol single point with band energies (16 atoms, 24 k-points, bands at 162 k-points): 11 min on 32 vCPUs (AMD EPYC).", "Together these used 10 vCPU-hours."]}}